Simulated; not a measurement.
{"formula": "Ag2HgSiTe2Se2", "space_group": "C2", "property": "orbital make-up of the electronic states", "method": {"name": "r²SCAN+rVV10, with Löwdin's projections of the states", "program": "our DFT code", "known_error": "In our tests on 61 crystals, our DFT code and VASP agreed within 0.05 eV on a centre and 1 point on a share nine times in ten, but another choice of orbitals often changes a share by 10 to 60% of itself, and typically moves a centre by 0.1 eV, or by 0.3 for an early metal's d and 0.7 for a metal's p."}, "notes": ["Our DFT code projects the states on free atoms' orbitals, made orthogonal by Löwdin's method, and our own script averages over energy, so counts and shares are approximate.", "A shell's centre is the mean energy of the middle 80% of its filled states, over all its element's atoms, and its marks are the means around their 10% and 90% points. Its count includes its share of the bonds, so a formally empty shell has one too.", "Energies are from the valence-band top, and states are counted down to −12 eV, or −17 for Hg 5d, Si 3p, Te 5s, Te 5p and Se 4p. A shell may have gaps between its marks, so its centre is a mean and needn't be a level. Weight in a distant band can pull a mark far out, and the centre too.", "The shares of the highest filled and the lowest empty state are means over any states that are degenerate with them. Those within 0.3 eV can differ, since a flatter band nearby can outweigh that state.", "These states are calculated without spin–orbit coupling, which would split Hg 5d, Se 4p and Te 5p, and could mix or swap the make-up of the band edges.", "The remaining notes are on the crystal's structure and ground state.", "The ground state's two gaps alone don't show whether spin–orbit coupling has inverted the bands.", "r²SCAN+rVV10 puts Cu's and Ag's filled d levels too high, so such a compound's gap is typically 0.6 to 1.1 eV too narrow, and can close.", "With spin–orbit coupling a gap in r²SCAN+rVV10 is usually too narrow, unless the bands are inverted, so it needn't be nearer the real one than the gap without."], "caution": "Some of these results are doubtful; see the notes after them.", "structure": {"cell": {"a": 13.377, "b": 6.056, "c": 6.024, "beta": 115.11}, "sites": [["Ag", "4c", 0.2454, 0, 0.292], ["Hg", "2a", 0, 0.609, 0], ["Si", "2b", 0, 0.0854, 0.5], ["Te", "4c", 0.1346, 0.8299, 0.8264], ["Se", "4c", 0.1062, 0.2772, 0.3553]], "relaxed_in": "r²SCAN+rVV10", "starting_structure": "a calculated one from the Open Quantum Materials Database"}, "values": {"filled_shells": {"Ag 4d": {"electrons_per_atom": 9.9, "centre_eV": -3.7, "lower_mark_eV": -4.6, "upper_mark_eV": -2.0}, "Hg 5d": {"electrons_per_atom": 10.0, "centre_eV": -6.99, "lower_mark_eV": -7.3, "upper_mark_eV": -6.3}, "Si 3p": {"electrons_per_atom": 2.4, "centre_eV": null, "lower_mark_eV": null, "upper_mark_eV": -2.2}, "Te 5s": {"electrons_per_atom": 1.8, "centre_eV": -11.3, "lower_mark_eV": -11.9, "upper_mark_eV": -5.9}, "Te 5p": {"electrons_per_atom": 4.5, "centre_eV": -2.68, "lower_mark_eV": -5.7, "upper_mark_eV": -0.5}, "Se 4p": {"electrons_per_atom": 4.7, "centre_eV": -3.07, "lower_mark_eV": -6.1, "upper_mark_eV": -0.8}}, "shares_within_0.3_eV_of_the_valence_band_top_percent": {"Te 5p": 47, "Se 4p": 30, "Ag 4d": 17, "Hg 5d": 1, "Si 3p": 1, "the rest": 4}, "shares_within_0.3_eV_of_the_conduction_band_bottom_percent": {"Te 5p": 27, "Se 4p": 8, "Te 5s": 6, "Ag 4d": 4, "Si 3p": 3, "the rest": 51}, "shares_of_the_highest_filled_state_percent": {"Te 5p": 42, "Se 4p": 37, "Ag 4d": 17, "Hg 5d": 1, "the rest": 3}, "shares_of_the_lowest_empty_state_percent": {"Te 5p": 27, "Te 5s": 8, "Ag 4d": 6, "Se 4p": 6, "the rest": 52}}, "ground_state": {"method": "r²SCAN+rVV10", "program": "our DFT code", "energy_above_hull_meV_per_atom": 67, "magnetic_order": "none"}, "notes_on_the_results": {"notes": ["Part of Si 3p lies far down, among the s bands, which pull its lower mark down to −12.8 eV, and can pull its centre too, which comes out at −5.70 eV, so neither is given as a value.", "The rest of the states lies in shells that aren't named, such as most elements' outer s, or in no orbital, as between the atoms. At the conduction-band bottom it is so large that the named shells are a poor description. Most metals' empty p shells aren't projected on, so their neighbours' counts and shares take in part of that weight."]}, "run_times": {"this_property": ["Our DFT code, r²SCAN+rVV10 single point with density of states (8 atoms, 6×6×6 k-mesh, 10×10×10 k-mesh for the density of states): 40 s on 16 vCPUs (AMD EPYC)."]}}